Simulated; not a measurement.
{"formula": "TlCl", "space_group": "Pm-3m", "property": "the elastic constants, and the bulk, shear and Young's moduli", "method": {"name": "small strains, starting from the crystal as relaxed in r²SCAN", "program": "VASP 6.6.1", "run_in": "r²SCAN", "as_run": ["VASP strained the relaxed crystal, in r²SCAN."], "in_general": "The cell is strained slightly along each independent direction, its atoms are relaxed, and the elastic constants are read from the stresses, in the ground state's own method and magnetic order. The moduli are Hill's means for a dense polycrystal at 0 K. They say how a perfect crystal gives at first, and nothing of when it yields or breaks. Our DFT code, VASP or ABINIT gives the forces and stresses, and our own scripts fit the constants to them. Outside our DFT code they also relax the atoms, and they correct VASP's stress for its cutoff."}, "notes": ["VASP strained the relaxed crystal, in r²SCAN."], "values": {"bulk_modulus_in_GPa": 28, "shear_modulus_in_GPa": 11, "Young's_modulus_in_GPa": 30}, "structure": {"cell": {"a": 3.838}, "sites": [["Tl", "1a", 0, 0, 0], ["Cl", "1b", 0.5, 0.5, 0.5]], "relaxed_in": "r²SCAN", "starting_structure": "a measured one from the Crystallography Open Database"}, "notes_on_the_results": {"notes": ["Elastic constants in GPa (atoms relaxed under strains of about 1%): C₁₁ = 47.4, C₁₂ = 18.7, C₄₄ = 9.5.", "A polycrystal, by Hill's mean: bulk modulus 28.3 GPa, shear modulus 11.2 GPa, Young's modulus 29.7 GPa, Poisson's ratio 0.32."]}, "run_times": {"this_calculation": ["The learned potential PET-OMat, finite-difference Hessian to precondition DFT's relaxation, 2 runs (2 atoms): 1 s each on 4 vCPUs (AMD EPYC).", "VASP, r²SCAN relaxation in a fixed cell for the elastic constants, 2 runs (2 atoms, 500 k-points, 1 step): 49 to 52 s each on 4 vCPUs (AMD EPYC).", "Together these used 6.9 vCPU-minutes."]}}